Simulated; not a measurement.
{"formula": "BiAl2S4", "space_group": "P4/nnc", "property": "spin–orbit splittings at the band edges", "method": {"name": "r²SCAN with spin–orbit coupling", "program": "dft", "known_error": "In our tests on 11 semiconductors with no atom heavier than tellurium, r²SCAN's split-off energies were typically 5% under the measured ones (in Carrier and Wei, arXiv:cond-mat/0403409), while its gaps are usually too narrow, and its spin splittings have had only one test against measurement (Sakano et al., arXiv:1205.3005)."}, "notes": ["The bands, and so the gap, were made self-consistent with spin–orbit coupling, with no atom moved.", "The crystal has an inversion, which with time reversal keeps every level twofold, so no band's spins are split.", "Coordinates of k are in the reciprocal axes of the conventional cell.", "The remaining notes are on the crystal's structure and ground state.", "Without spin–orbit coupling, the gap in r²SCAN of a compound of Pb, Bi or Po can be far wider than the real one, as it is in PbTe and Bi₂Te₃.", "With spin–orbit coupling a gap in r²SCAN is usually too narrow, so it needn't be nearer the real one than the gap without."], "structure": {"origin_choice": 2, "cell": {"a": 7.621, "c": 11.944}, "sites": [["Bi", "4e", 0.25, 0.25, 0.1188], ["Al", "4c", 0.25, 0.75, 0.75], ["Al", "4d", 0.25, 0.75, 0], ["S", "16k", 0.0895, 0.5944, 0.6251]], "relaxed_in": "r²SCAN", "starting_structure": "a calculated one from the Materials Project"}, "values": {"r²SCAN_gap_without_the_coupling_eV": 2.97, "r²SCAN_gap_with_the_coupling_eV": 2.01, "valence_top_at": "near k = (0.04, 0, 0.5)", "conduction_bottom_at": "Γ", "valence_spin_splitting_meV": 0, "valence_spin_splitting_coefficient_α_eV_Å": 0, "conduction_spin_splitting_meV": 0, "conduction_spin_splitting_coefficient_α_eV_Å": 0}, "ground_state": {"method": "r²SCAN", "program": "dft", "energy_above_hull_meV_per_atom": 0, "magnetic_order": "none"}, "notes_on_the_results": {"notes": ["Without the coupling, neither edge is a threefold level that lies clear of the other bands, so no split-off energy is given."]}, "run_times": {"this_property": ["r²SCAN+SOC single point with band energies (28 atoms, 18 k-points, with a search for the band edges over many further k-points): 23 s on 16 vCPUs (AMD EPYC)."]}}